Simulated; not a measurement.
{"material": "amorphous Be₀.₇Sr₀.₃O₁ on GaN", "family": "amorphous insulators on GaN and silicon carbide", "design": {"channel": "GaN", "host": "Be", "guest": "Sr", "share": 0.3, "nitrogen": 0}, "what": "one periodic stack of amorphous Be₀.₇Sr₀.₃O₁ and GaN(0001), with two interfaces", "formula": "Be49Ga120Sr21H18N120O79", "method": "Quenched from the melt with the learned potential PET-MAD, and partly relaxed in r²SCAN with the channel's inner planes held. The barriers use this stack's line-up, HSE06 edges for the channel, and dielectric-dependent PBE0 edges for the vibrating glass. The channel is two mirrored halves, whose backs are capped with hydrogen and face each other across a gap.", "check_against_measurements": {"summary": "Barriers for holes were compared with 18 photoemission values from three groups, mostly of simple oxides on GaN. A change of insulator within one group's values was 0.63 eV off, against 1.03 eV for predicting no change, but among the metal oxides alone it was hardly better than predicting no change. Barriers for electrons failed the same check (1.6 eV off, no better than no change), and oxynitrides, the interface's own dipole and the other properties are unchecked.", "properties": {"barrier for holes": {"bar": "missed, with an error in a change of 0.63 eV, where 0.5 was allowed and predicting no change gives 1.03", "least_change_taken_as_resolved": "0.65 eV"}}, "failed": {"barrier for electrons": "an error in a change of 1.63 eV, against a bar of 0.50 and 1.60 for predicting no change"}}, "known_limit": "Against 12 measured cases on GaN and SiC, ten of this method's conduction edges were within about 0.8 eV, as often high as low. MgO's was about 3 eV too low, and that of an oxide of Al and Ti 1.5 eV too high. So a change in the barrier for electrons between insulators was no better than predicting none.", "caveats": ["By our own rule, a cell is partly crystallised if its cations' strongest Bragg peak is over half a perfect crystal's. Glassy ones have 0.15 to 0.4 of it, and some lie between.", "The hybrid's gaps of these glasses can miss those of real films by about 2 eV either way. Silica's is 9.9 eV against a measured 8.9 (Afanas'ev and Stesmans, 2000), and MgO's barriers on GaN are 2.3 eV for holes and 0.1 for electrons, against a measured 1.2 and 2.8 (Supardan and colleagues, 2019)."], "quench_ps": 13.8, "partly_crystallised": false, "strongest_bragg_peak_of_the_cations": 0.149, "barriers_ev": {"electrons": 1.538, "holes": 1.886}, "r2scan_gap_at_one_k_point_ev": 2.345, "largest_force_left_ev_angstrom": 0.125, "structure_from_learned_potential": {"lattice_angstrom": [[9.567, 5.524, 0.0], [-9.567, 5.524, 0.0], [0.0, 0.0, 47.553]], "sites_fractional": [["Ga", 0.9998, 0.5064, 0.5888], ["Ga", 0.1713, 0.8358, 0.5914], ["Ga", 0.9984, 0.9998, 0.5887], ["Ga", 0.1688, 0.3296, 0.5873], ["Ga", 0.3262, 0.6608, 0.5929], ["Ga", 0.3328, 0.1674, 0.5863], ["Ga", 0.5028, 0.5012, 0.5907], ["Ga", 0.67, 0.8381, 0.592], ["Ga", 0.5114, 0.0005, 0.5909], ["Ga", 0.6699, 0.3352, 0.5902], ["Ga", 0.8322, 0.6657, 0.5899], ["Ga", 0.8404, 0.1723, 0.5895], ["N", 0.169, 0.6711, 0.5767], ["N", 0.3413, 0.001, 0.5773], ["N", 0.1654, 0.1634, 0.5739], ["N", 0.3356, 0.5006, 0.5773], ["N", 0.4968, 0.8268, 0.5782], ["N", 0.502, 0.334, 0.5762], ["N", 0.6679, 0.6707, 0.5774], ["N", 0.8343, 0.0028, 0.5762], ["N", 0.6725, 0.1703, 0.5765], ["N", 0.8324, 0.5005, 0.5756], ["N", 0.0013, 0.831, 0.5767], ["N", 0.005, 0.3404, 0.5765], ["Ga", 0.1677, 0.6679, 0.5357], ["Ga", 0.3345, 0.9991, 0.5357], ["Ga", 0.1659, 0.1658, 0.5339], ["Ga", 0.3345, 0.5012, 0.5358], ["Ga", 0.4994, 0.8318, 0.5365], ["Ga", 0.501, 0.3341, 0.5352], ["Ga", 0.6671, 0.6678, 0.536], ["Ga", 0.8331, 0.9999, 0.5354], ["Ga", 0.6672, 0.1672, 0.5356], ["Ga", 0.833, 0.5001, 0.5351], ["Ga", 0.0004, 0.8326, 0.5357], ["Ga", 0.0001, 0.3341, 0.5352], ["N", 0.0, 0.5, 0.522], ["N", 0.1667, 0.8333, 0.522], ["N", 0.0, 0.0, 0.522], ["N", 0.1667, 0.3333, 0.522], ["N", 0.3333, 0.6667, 0.522], ["N", 0.3333, 0.1667, 0.522], ["N", 0.5, 0.5, 0.522], ["N", 0.6667, 0.8333, 0.522], ["N", 0.5, 0.0, 0.522], ["N", 0.6667, 0.3333, 0.522], ["N", 0.8333, 0.6667, 0.522], ["N", 0.8333, 0.1667, 0.522], ["Ga", 0.0, 0.5, 0.4808], ["Ga", 0.1667, 0.8333, 0.4808], ["Ga", 0.0, 0.0, 0.4808], ["Ga", 0.1667, 0.3333, 0.4808], ["Ga", 0.3333, 0.6667, 0.4808], ["Ga", 0.3333, 0.1667, 0.4808], ["Ga", 0.5, 0.5, 0.4808], ["Ga", 0.6667, 0.8333, 0.4808], ["Ga", 0.5, 0.0, 0.4808], ["Ga", 0.6667, 0.3333, 0.4808], ["Ga", 0.8333, 0.6667, 0.4808], ["Ga", 0.8333, 0.1667, 0.4808], ["N", 0.1667, 0.6667, 0.4673], ["N", 0.3333, 1.0, 0.4673], ["N", 0.1667, 0.1667, 0.4673], ["N", 0.3333, 0.5, 0.4673], ["N", 0.5, 0.8333, 0.4673], ["N", 0.5, 0.3333, 0.4673], ["N", 0.6667, 0.6667, 0.4673], ["N", 0.8333, 1.0, 0.4673], ["N", 0.6667, 0.1667, 0.4673], ["N", 0.8333, 0.5, 0.4673], ["N", 0.0, 0.8333, 0.4673], ["N", 1.0, 0.3333, 0.4673], ["Ga", 0.1667, 0.6667, 0.4262], ["Ga", 0.3333, 1.0, 0.4262], ["Ga", 0.1667, 0.1667, 0.4262], ["Ga", 0.3333, 0.5, 0.4262], ["Ga", 0.5, 0.8333, 0.4262], ["Ga", 0.5, 0.3333, 0.4262], ["Ga", 0.6667, 0.6667, 0.4262], ["Ga", 0.8333, 1.0, 0.4262], ["Ga", 0.6667, 0.1667, 0.4262], ["Ga", 0.8333, 0.5, 0.4262], ["Ga", 0.0, 0.8333, 0.4262], ["Ga", 1.0, 0.3333, 0.4262], ["N", 0.0, 0.5, 0.4127], ["N", 0.1667, 0.8333, 0.4127], ["N", 0.0, 0.0, 0.4127], ["N", 0.1667, 0.3333, 0.4127], ["N", 0.3333, 0.6667, 0.4127], ["N", 0.3333, 0.1667, 0.4127], ["N", 0.5, 0.5, 0.4127], ["N", 0.6667, 0.8333, 0.4127], ["N", 0.5, 0.0, 0.4127], ["N", 0.6667, 0.3333, 0.4127], ["N", 0.8333, 0.6667, 0.4127], ["N", 0.8333, 0.1667, 0.4127], ["Ga", 0.0, 0.5, 0.3716], ["Ga", 0.1667, 0.8333, 0.3716], ["Ga", 0.0, 0.0, 0.3716], ["Ga", 0.1667, 0.3333, 0.3716], ["Ga", 0.3333, 0.6667, 0.3716], ["Ga", 0.3333, 0.1667, 0.3716], ["Ga", 0.5, 0.5, 0.3716], ["Ga", 0.6667, 0.8333, 0.3716], ["Ga", 0.5, 0.0, 0.3716], ["Ga", 0.6667, 0.3333, 0.3716], ["Ga", 0.8333, 0.6667, 0.3716], ["Ga", 0.8333, 0.1667, 0.3716], ["N", 0.1667, 0.6667, 0.3581], ["N", 0.3333, 1.0, 0.3581], ["N", 0.1667, 0.1667, 0.3581], ["N", 0.3333, 0.5, 0.3581], ["N", 0.5, 0.8333, 0.3581], ["N", 0.5, 0.3333, 0.3581], ["N", 0.6667, 0.6667, 0.3581], ["N", 0.8333, 1.0, 0.3581], ["N", 0.6667, 0.1667, 0.3581], ["N", 0.8333, 0.5, 0.3581], ["N", 0.0, 0.8333, 0.3581], ["N", 1.0, 0.3333, 0.3581], ["H", 0.3333, 1.0, 0.3367], ["H", 0.1667, 0.1667, 0.3367], ["H", 0.3333, 0.5, 0.3367], ["H", 0.5, 0.8333, 0.3367], ["H", 0.6667, 0.6667, 0.3367], ["H", 0.6667, 0.1667, 0.3367], ["H", 0.8333, 0.5, 0.3367], ["H", 0.0, 0.8333, 0.3367], ["H", 1.0, 0.3333, 0.3367], ["Ga", 0.0014, 0.4898, 0.9969], ["Ga", 0.1579, 0.8296, 0.9973], ["Ga", 0.9962, 0.9949, 0.0008], ["Ga", 0.1583, 0.3187, 0.001], ["Ga", 0.3266, 0.6503, 0.9983], ["Ga", 0.3333, 0.1657, 0.0005], ["Ga", 0.5014, 0.4986, 0.0011], ["Ga", 0.6639, 0.8335, 0.003], ["Ga", 0.4956, 0.991, 1.0], ["Ga", 0.6633, 0.3314, 0.9988], ["Ga", 0.8354, 0.6671, 0.9993], ["Ga", 0.8286, 0.1594, 0.0028], ["N", 0.1646, 0.6624, 0.0108], ["N", 0.3293, 0.9937, 0.0121], ["N", 0.1649, 0.1583, 0.0144], ["N", 0.3284, 0.4878, 0.0135], ["N", 0.4901, 0.8212, 0.0136], ["N", 0.5009, 0.3332, 0.014], ["N", 0.6682, 0.6655, 0.0142], ["N", 0.8315, 0.9951, 0.0157], ["N", 0.6612, 0.1632, 0.0134], ["N", 0.8357, 0.4977, 0.0107], ["N", 0.997, 0.8299, 0.0142], ["N", 0.9961, 0.3274, 0.0144], ["Ga", 0.1664, 0.6664, 0.0531], ["Ga", 0.3323, 0.9985, 0.0538], ["Ga", 0.1666, 0.1657, 0.0549], ["Ga", 0.3329, 0.4987, 0.0545], ["Ga", 0.498, 0.8314, 0.0547], ["Ga", 0.5004, 0.3335, 0.0547], ["Ga", 0.6676, 0.6665, 0.0549], ["Ga", 0.8338, 0.9995, 0.0558], ["Ga", 0.6656, 0.1665, 0.0545], ["Ga", 0.8342, 0.4998, 0.0533], ["Ga", 0.9999, 0.8329, 0.0546], ["Ga", 0.9999, 0.3335, 0.0549], ["N", 0.0, 0.5, 0.0681], ["N", 0.1667, 0.8333, 0.0681], ["N", 0.0, 0.0, 0.0681], ["N", 0.1667, 0.3333, 0.0681], ["N", 0.3333, 0.6667, 0.0681], ["N", 0.3333, 0.1667, 0.0681], ["N", 0.5, 0.5, 0.0681], ["N", 0.6667, 0.8333, 0.0681], ["N", 0.5, 0.0, 0.0681], ["N", 0.6667, 0.3333, 0.0681], ["N", 0.8333, 0.6667, 0.0681], ["N", 0.8333, 0.1667, 0.0681], ["Ga", 0.0, 0.5, 0.1092], ["Ga", 0.1667, 0.8333, 0.1092], ["Ga", 0.0, 0.0, 0.1092], ["Ga", 0.1667, 0.3333, 0.1092], ["Ga", 0.3333, 0.6667, 0.1092], ["Ga", 0.3333, 0.1667, 0.1092], ["Ga", 0.5, 0.5, 0.1092], ["Ga", 0.6667, 0.8333, 0.1092], ["Ga", 0.5, 0.0, 0.1092], ["Ga", 0.6667, 0.3333, 0.1092], ["Ga", 0.8333, 0.6667, 0.1092], ["Ga", 0.8333, 0.1667, 0.1092], ["N", 0.1667, 0.6667, 0.1227], ["N", 0.3333, 1.0, 0.1227], ["N", 0.1667, 0.1667, 0.1227], ["N", 0.3333, 0.5, 0.1227], ["N", 0.5, 0.8333, 0.1227], ["N", 0.5, 0.3333, 0.1227], ["N", 0.6667, 0.6667, 0.1227], ["N", 0.8333, 1.0, 0.1227], ["N", 0.6667, 0.1667, 0.1227], ["N", 0.8333, 0.5, 0.1227], ["N", 0.0, 0.8333, 0.1227], ["N", 1.0, 0.3333, 0.1227], ["Ga", 0.1667, 0.6667, 0.1638], ["Ga", 0.3333, 1.0, 0.1638], ["Ga", 0.1667, 0.1667, 0.1638], ["Ga", 0.3333, 0.5, 0.1638], ["Ga", 0.5, 0.8333, 0.1638], ["Ga", 0.5, 0.3333, 0.1638], ["Ga", 0.6667, 0.6667, 0.1638], ["Ga", 0.8333, 1.0, 0.1638], ["Ga", 0.6667, 0.1667, 0.1638], ["Ga", 0.8333, 0.5, 0.1638], ["Ga", 0.0, 0.8333, 0.1638], ["Ga", 1.0, 0.3333, 0.1638], ["N", 0.0, 0.5, 0.1773], ["N", 0.1667, 0.8333, 0.1773], ["N", 0.0, 0.0, 0.1773], ["N", 0.1667, 0.3333, 0.1773], ["N", 0.3333, 0.6667, 0.1773], ["N", 0.3333, 0.1667, 0.1773], ["N", 0.5, 0.5, 0.1773], ["N", 0.6667, 0.8333, 0.1773], ["N", 0.5, 0.0, 0.1773], ["N", 0.6667, 0.3333, 0.1773], ["N", 0.8333, 0.6667, 0.1773], ["N", 0.8333, 0.1667, 0.1773], ["Ga", 0.0, 0.5, 0.2185], ["Ga", 0.1667, 0.8333, 0.2185], ["Ga", 0.0, 0.0, 0.2185], ["Ga", 0.1667, 0.3333, 0.2185], ["Ga", 0.3333, 0.6667, 0.2185], ["Ga", 0.3333, 0.1667, 0.2185], ["Ga", 0.5, 0.5, 0.2185], ["Ga", 0.6667, 0.8333, 0.2185], ["Ga", 0.5, 0.0, 0.2185], ["Ga", 0.6667, 0.3333, 0.2185], ["Ga", 0.8333, 0.6667, 0.2185], ["Ga", 0.8333, 0.1667, 0.2185], ["N", 0.1667, 0.6667, 0.2319], ["N", 0.3333, 1.0, 0.2319], ["N", 0.1667, 0.1667, 0.2319], ["N", 0.3333, 0.5, 0.2319], ["N", 0.5, 0.8333, 0.2319], ["N", 0.5, 0.3333, 0.2319], ["N", 0.6667, 0.6667, 0.2319], ["N", 0.8333, 1.0, 0.2319], ["N", 0.6667, 0.1667, 0.2319], ["N", 0.8333, 0.5, 0.2319], ["N", 0.0, 0.8333, 0.2319], ["N", 1.0, 0.3333, 0.2319], ["H", 0.3333, 1.0, 0.2534], ["H", 0.1667, 0.1667, 0.2534], ["H", 0.3333, 0.5, 0.2534], ["H", 0.5, 0.8333, 0.2534], ["H", 0.6667, 0.6667, 0.2534], ["H", 0.6667, 0.1667, 0.2534], ["H", 0.8333, 0.5, 0.2534], ["H", 0.0, 0.8333, 0.2534], ["H", 1.0, 0.3333, 0.2534], ["O", 0.5405, 0.5579, 0.963], ["O", 0.0458, 0.412, 0.7326], ["Be", 0.4052, 0.463, 0.8047], ["O", 0.663, 0.8335, 0.963], ["Be", 0.1445, 0.4192, 0.9486], ["O", 0.1048, 0.8093, 0.7617], ["O", 0.6731, 0.35, 0.6291], ["O", 0.5557, 0.7818, 0.72], ["O", 0.5734, 0.2349, 0.8352], ["O", 0.7269, 0.8201, 0.7925], ["O", 0.5877, 0.4674, 0.8633], ["O", 0.0048, 0.5357, 0.6278], ["Be", 0.3215, 0.4706, 0.9007], ["O", 0.3136, 0.5862, 0.7224], ["O", 0.5421, 0.139, 0.7436], ["O", 0.6269, 0.8772, 0.8392], ["O", 0.4615, 0.7139, 0.7723], ["O", 0.5221, 0.4861, 0.6285], ["Be", 0.1588, 0.0017, 0.6291], ["O", 0.6414, 0.3252, 0.9598], ["Be", 0.978, 0.8452, 0.9495], ["Sr", 0.7799, 0.2035, 0.8476], ["O", 0.0128, 0.2332, 0.8644], ["Sr", 0.1815, 0.7853, 0.8083], ["O", 0.1059, 0.8189, 0.9602], ["O", 0.1392, 0.6834, 0.7196], ["Be", 0.2062, 0.7912, 0.7436], ["Be", 0.8993, 0.487, 0.8798], ["O", 0.279, 0.0566, 0.8375], ["Sr", 0.1725, 0.4692, 0.8443], ["Be", 0.4358, 0.0025, 0.7263], ["Be", 0.4694, 0.4666, 0.6603], ["O", 0.3353, 0.3163, 0.6684], ["O", 0.1754, 0.8621, 0.8795], ["Be", 0.9408, 0.6224, 0.6426], ["O", 0.7508, 0.7146, 0.7036], ["O", 0.9503, 0.1457, 0.9182], ["Be", 0.171, 0.9787, 0.8609], ["O", 0.3578, 0.1888, 0.9625], ["Be", 0.6544, 0.3698, 0.8582], ["Sr", 0.5442, 0.8034, 0.8892], ["Sr", 0.4832, 0.8004, 0.6613], ["Sr", 0.8531, 0.8462, 0.6606], ["Be", 0.0536, 0.1353, 0.8508], ["Be", 0.9244, 0.5557, 0.8261], ["O", 0.3327, 0.4293, 0.8713], ["O", 0.7902, 0.1821, 0.7229], ["Be", 0.6816, 0.7061, 0.9613], ["O", 0.9914, 0.999, 0.9616], ["O", 0.8169, 0.6344, 0.6289], ["O", 0.8646, 0.1828, 0.629], ["Be", 0.0284, 0.7784, 0.8958], ["Be", 0.9468, 0.9379, 0.8926], ["O", 0.4785, 0.1186, 0.9246], ["Be", 0.6176, 0.576, 0.6943], ["Sr", 0.4774, 0.1467, 0.6503], ["O", 0.8218, 0.4605, 0.8502], ["Sr", 0.8026, 0.2804, 0.932], ["Be", 0.9875, 0.0151, 0.7218], ["Be", 0.3302, 0.9164, 0.8888], ["O", 0.9463, 0.7082, 0.8216], ["O", 0.0195, 0.9926, 0.6268], ["O", 0.9518, 0.63, 0.674], ["Be", 0.7073, 0.8127, 0.7159], ["Sr", 0.7441, 0.6926, 0.8424], ["O", 0.1559, 0.2924, 0.6255], ["O", 0.5617, 0.017, 0.6287], ["O", 0.7951, 0.8983, 0.8904], ["O", 0.7242, 0.0419, 0.6736], ["O", 0.4953, 0.6017, 0.6773], ["Be", 0.4176, 0.7335, 0.7405], ["O", 0.1142, 0.2761, 0.9629], ["Be", 0.7192, 0.0348, 0.6403], ["Be", 0.6621, 0.4853, 0.6399], ["Sr", 0.9966, 0.9257, 0.788], ["Be", 0.5766, 0.673, 0.7874], ["Be", 0.4357, 0.4116, 0.8529], ["Be", 0.4357, 0.1151, 0.8466], ["Be", 0.3492, 0.6277, 0.7957], ["Be", 0.1635, 0.5627, 0.7248], ["Sr", 0.181, 0.3285, 0.7045], ["O", 0.8222, 0.9681, 0.7201], ["O", 0.3459, 0.7161, 0.8223], ["Be", 0.2169, 0.1706, 0.7592], ["O", 0.26, 0.1201, 0.7849], ["Sr", 0.5115, 0.2725, 0.7888], ["O", 0.1745, 0.4065, 0.9148], ["O", 0.6674, 0.0081, 0.9193], ["Sr", 0.4611, 0.2755, 0.7086], ["Sr", 0.6587, 0.5066, 0.9159], ["O", 0.0185, 0.5055, 0.8131], ["Be", 0.6853, 0.2306, 0.7322], ["O", 0.1814, 0.8753, 0.6305], ["O", 0.3783, 0.3324, 0.8234], ["O", 0.3738, 0.8599, 0.7427], ["O", 0.0597, 0.0173, 0.8693], ["O", 0.0525, 0.9822, 0.6973], ["O", 0.2832, 0.6318, 0.6313], ["O", 0.3011, 0.5816, 0.9601], ["Be", 0.4955, 0.7491, 0.8279], ["Be", 0.5361, 0.1615, 0.895], ["O", 0.9306, 0.6219, 0.8967], ["Be", 0.8929, 0.3439, 0.7292], ["O", 0.9528, 0.3922, 0.8911], ["O", 0.4565, 0.5833, 0.9152], ["Sr", 0.6516, 0.9679, 0.7608], ["Be", 0.4824, 0.9781, 0.9312], ["Sr", 0.9026, 0.6402, 0.7248], ["O", 0.7897, 0.0867, 0.8024], ["Be", 0.7249, 0.9356, 0.8131], ["Be", 0.4938, 0.2071, 0.9508], ["Sr", 0.0316, 0.2868, 0.7846], ["O", 0.8219, 0.7064, 0.9601], ["O", 0.4515, 0.0432, 0.8732], ["O", 0.0623, 0.1067, 0.7484], ["Be", 0.4302, 0.5817, 0.9467], ["O", 0.8181, 0.1167, 0.965], ["Sr", 0.1645, 0.8521, 0.6832], ["O", 0.2933, 0.1509, 0.6256], ["Sr", 0.8373, 0.3623, 0.6662], ["O", 0.5231, 0.5051, 0.7783], ["O", 0.9999, 0.8746, 0.9153], ["O", 0.5194, 0.515, 0.722], ["Sr", 0.1856, 0.1379, 0.928], ["O", 0.2662, 0.4678, 0.796], ["O", 0.527, 0.9776, 0.9625], ["O", 0.0675, 0.3927, 0.6621], ["O", 0.6205, 0.4597, 0.6737], ["Be", 0.4605, 0.6141, 0.7097], ["Be", 0.4484, 0.4547, 0.75], ["O", 0.0201, 0.4574, 0.9588], ["O", 0.5105, 0.6204, 0.82], ["O", 0.0914, 0.1427, 0.8198], ["Be", 0.6707, 0.9787, 0.9534], ["Be", 0.0264, 0.2973, 0.8955], ["Be", 0.2475, 0.1693, 0.8164], ["Be", 0.8064, 0.0184, 0.909], ["Be", 0.961, 0.1318, 0.9528], ["Be", 0.0221, 0.2748, 0.6396], ["O", 0.779, 0.3892, 0.7304], ["O", 0.4056, 0.0288, 0.6961], ["O", 0.3265, 0.3033, 0.7443], ["O", 0.6591, 0.3042, 0.8897], ["Be", 0.1342, 0.5275, 0.642], ["O", 0.3737, 0.8507, 0.912], ["Sr", 0.1503, 0.6632, 0.9305], ["Be", 0.7775, 0.0618, 0.7029], ["Be", 0.2628, 0.2616, 0.6402], ["O", 0.6927, 0.8784, 0.63]]}, "structure_after_r2scan": {"lattice_angstrom": [[9.567, 5.524, 0.0], [-9.567, 5.524, 0.0], [0.0, 0.0, 47.553]], "sites_fractional": [["Ga", 0.0014, 0.5094, 0.5894], ["Ga", 0.1669, 0.8322, 0.59], ["Ga", 0.9965, 0.0003, 0.5882], ["Ga", 0.1692, 0.3299, 0.5885], ["Ga", 0.3289, 0.6628, 0.5924], ["Ga", 0.3307, 0.1647, 0.5871], ["Ga", 0.5038, 0.5027, 0.5905], ["Ga", 0.6701, 0.8387, 0.5918], ["Ga", 0.5118, 0.0012, 0.592], ["Ga", 0.6718, 0.3379, 0.5899], ["Ga", 0.8336, 0.6682, 0.5898], ["Ga", 0.84, 0.1728, 0.5904], ["N", 0.1704, 0.6709, 0.5761], ["N", 0.3395, 0.9991, 0.578], ["N", 0.1659, 0.1646, 0.5743], ["N", 0.3355, 0.5001, 0.5774], ["N", 0.4979, 0.8293, 0.5781], ["N", 0.5001, 0.3325, 0.5766], ["N", 0.6685, 0.6716, 0.577], ["N", 0.8337, 0.0046, 0.5759], ["N", 0.6722, 0.1707, 0.5769], ["N", 0.8346, 0.5028, 0.5755], ["N", 0.001, 0.8332, 0.5758], ["N", 0.0056, 0.3414, 0.5773], ["Ga", 0.1678, 0.6675, 0.5354], ["Ga", 0.3346, 0.999, 0.5359], ["Ga", 0.1661, 0.1663, 0.5342], ["Ga", 0.3342, 0.5008, 0.536], ["Ga", 0.4995, 0.8323, 0.5366], ["Ga", 0.5005, 0.3338, 0.5354], ["Ga", 0.6673, 0.6681, 0.5359], ["Ga", 0.8329, 0.0003, 0.5353], ["Ga", 0.6673, 0.1671, 0.5359], ["Ga", 0.8336, 0.5006, 0.5351], ["Ga", 0.9999, 0.8328, 0.5353], ["Ga", 0.0003, 0.3344, 0.5357], ["N", 0.0, 0.5, 0.522], ["N", 0.1667, 0.8333, 0.522], ["N", 0.0, 0.0, 0.522], ["N", 0.1667, 0.3333, 0.522], ["N", 0.3333, 0.6667, 0.522], ["N", 0.3333, 0.1667, 0.522], ["N", 0.5, 0.5, 0.522], ["N", 0.6667, 0.8333, 0.522], ["N", 0.5, 0.0, 0.522], ["N", 0.6667, 0.3333, 0.522], ["N", 0.8333, 0.6667, 0.522], ["N", 0.8333, 0.1667, 0.522], ["Ga", 0.0, 0.5, 0.4808], ["Ga", 0.1667, 0.8333, 0.4808], ["Ga", 0.0, 0.0, 0.4808], ["Ga", 0.1667, 0.3333, 0.4808], ["Ga", 0.3333, 0.6667, 0.4808], ["Ga", 0.3333, 0.1667, 0.4808], ["Ga", 0.5, 0.5, 0.4808], ["Ga", 0.6667, 0.8333, 0.4808], ["Ga", 0.5, 0.0, 0.4808], ["Ga", 0.6667, 0.3333, 0.4808], ["Ga", 0.8333, 0.6667, 0.4808], ["Ga", 0.8333, 0.1667, 0.4808], ["N", 0.1667, 0.6667, 0.4673], ["N", 0.3333, 1.0, 0.4673], ["N", 0.1667, 0.1667, 0.4673], ["N", 0.3333, 0.5, 0.4673], ["N", 0.5, 0.8333, 0.4673], ["N", 0.5, 0.3333, 0.4673], ["N", 0.6667, 0.6667, 0.4673], ["N", 0.8333, 1.0, 0.4673], ["N", 0.6667, 0.1667, 0.4673], ["N", 0.8333, 0.5, 0.4673], ["N", 0.0, 0.8333, 0.4673], ["N", 1.0, 0.3333, 0.4673], ["Ga", 0.1667, 0.6667, 0.4262], ["Ga", 0.3333, 1.0, 0.4262], ["Ga", 0.1667, 0.1667, 0.4262], ["Ga", 0.3333, 0.5, 0.4262], ["Ga", 0.5, 0.8333, 0.4262], ["Ga", 0.5, 0.3333, 0.4262], ["Ga", 0.6667, 0.6667, 0.4262], ["Ga", 0.8333, 1.0, 0.4262], ["Ga", 0.6667, 0.1667, 0.4262], ["Ga", 0.8333, 0.5, 0.4262], ["Ga", 0.0, 0.8333, 0.4262], ["Ga", 1.0, 0.3333, 0.4262], ["N", 0.0, 0.5, 0.4127], ["N", 0.1667, 0.8333, 0.4127], ["N", 0.0, 0.0, 0.4127], ["N", 0.1667, 0.3333, 0.4127], ["N", 0.3333, 0.6667, 0.4127], ["N", 0.3333, 0.1667, 0.4127], ["N", 0.5, 0.5, 0.4127], ["N", 0.6667, 0.8333, 0.4127], ["N", 0.5, 0.0, 0.4127], ["N", 0.6667, 0.3333, 0.4127], ["N", 0.8333, 0.6667, 0.4127], ["N", 0.8333, 0.1667, 0.4127], ["Ga", 0.0, 0.5, 0.3716], ["Ga", 0.1667, 0.8333, 0.3716], ["Ga", 0.0, 0.0, 0.3716], ["Ga", 0.1667, 0.3333, 0.3716], ["Ga", 0.3333, 0.6667, 0.3716], ["Ga", 0.3333, 0.1667, 0.3716], ["Ga", 0.5, 0.5, 0.3716], ["Ga", 0.6667, 0.8333, 0.3716], ["Ga", 0.5, 0.0, 0.3716], ["Ga", 0.6667, 0.3333, 0.3716], ["Ga", 0.8333, 0.6667, 0.3716], ["Ga", 0.8333, 0.1667, 0.3716], ["N", 0.1667, 0.6667, 0.3581], ["N", 0.3333, 1.0, 0.3581], ["N", 0.1667, 0.1667, 0.3581], ["N", 0.3333, 0.5, 0.3581], ["N", 0.5, 0.8333, 0.3581], ["N", 0.5, 0.3333, 0.3581], ["N", 0.6667, 0.6667, 0.3581], ["N", 0.8333, 1.0, 0.3581], ["N", 0.6667, 0.1667, 0.3581], ["N", 0.8333, 0.5, 0.3581], ["N", 0.0, 0.8333, 0.3581], ["N", 1.0, 0.3333, 0.3581], ["H", 0.3333, 1.0, 0.3367], ["H", 0.1667, 0.1667, 0.3367], ["H", 0.3333, 0.5, 0.3367], ["H", 0.5, 0.8333, 0.3367], ["H", 0.6667, 0.6667, 0.3367], ["H", 0.6667, 0.1667, 0.3367], ["H", 0.8333, 0.5, 0.3367], ["H", 0.0, 0.8333, 0.3367], ["H", 1.0, 0.3333, 0.3367], ["Ga", 0.0017, 0.4937, 0.9971], ["Ga", 0.1576, 0.833, 0.9972], ["Ga", 0.9968, 0.9994, 0.0008], ["Ga", 0.1596, 0.3231, 0.0009], ["Ga", 0.3271, 0.6547, 0.9984], ["Ga", 0.3335, 0.1697, 0.0006], ["Ga", 0.5017, 0.5025, 0.0007], ["Ga", 0.6644, 0.8381, 0.0029], ["Ga", 0.4961, 0.995, 0.0002], ["Ga", 0.6636, 0.335, 0.999], ["Ga", 0.8355, 0.671, 0.9992], ["Ga", 0.8296, 0.1638, 0.0028], ["N", 0.165, 0.6661, 0.011], ["N", 0.3294, 0.9973, 0.012], ["N", 0.1654, 0.1623, 0.0144], ["N", 0.3294, 0.4919, 0.0134], ["N", 0.4908, 0.8251, 0.0137], ["N", 0.5015, 0.3373, 0.0141], ["N", 0.6684, 0.6694, 0.0141], ["N", 0.8321, 0.9991, 0.0156], ["N", 0.6619, 0.1668, 0.0135], ["N", 0.836, 0.5014, 0.0107], ["N", 0.9971, 0.8336, 0.0141], ["N", 0.9973, 0.3312, 0.0144], ["Ga", 0.1665, 0.6669, 0.0531], ["Ga", 0.3322, 0.999, 0.0537], ["Ga", 0.1666, 0.1662, 0.0549], ["Ga", 0.3329, 0.4991, 0.0544], ["Ga", 0.4979, 0.8318, 0.0547], ["Ga", 0.5005, 0.3342, 0.0547], ["Ga", 0.6675, 0.667, 0.0548], ["Ga", 0.8339, 0.9999, 0.0557], ["Ga", 0.6657, 0.167, 0.0545], ["Ga", 0.8343, 0.5004, 0.0533], ["Ga", 0.9998, 0.8334, 0.0546], ["Ga", 0.0, 0.3339, 0.0549], ["N", 0.0, 0.5, 0.0681], ["N", 0.1667, 0.8333, 0.0681], ["N", 0.0, 0.0, 0.0681], ["N", 0.1667, 0.3333, 0.0681], ["N", 0.3333, 0.6667, 0.0681], ["N", 0.3333, 0.1667, 0.0681], ["N", 0.5, 0.5, 0.0681], ["N", 0.6667, 0.8333, 0.0681], ["N", 0.5, 0.0, 0.0681], ["N", 0.6667, 0.3333, 0.0681], ["N", 0.8333, 0.6667, 0.0681], ["N", 0.8333, 0.1667, 0.0681], ["Ga", 0.0, 0.5, 0.1092], ["Ga", 0.1667, 0.8333, 0.1092], ["Ga", 0.0, 0.0, 0.1092], ["Ga", 0.1667, 0.3333, 0.1092], ["Ga", 0.3333, 0.6667, 0.1092], ["Ga", 0.3333, 0.1667, 0.1092], ["Ga", 0.5, 0.5, 0.1092], ["Ga", 0.6667, 0.8333, 0.1092], ["Ga", 0.5, 0.0, 0.1092], ["Ga", 0.6667, 0.3333, 0.1092], ["Ga", 0.8333, 0.6667, 0.1092], ["Ga", 0.8333, 0.1667, 0.1092], ["N", 0.1667, 0.6667, 0.1227], ["N", 0.3333, 1.0, 0.1227], ["N", 0.1667, 0.1667, 0.1227], ["N", 0.3333, 0.5, 0.1227], ["N", 0.5, 0.8333, 0.1227], ["N", 0.5, 0.3333, 0.1227], ["N", 0.6667, 0.6667, 0.1227], ["N", 0.8333, 1.0, 0.1227], ["N", 0.6667, 0.1667, 0.1227], ["N", 0.8333, 0.5, 0.1227], ["N", 0.0, 0.8333, 0.1227], ["N", 1.0, 0.3333, 0.1227], ["Ga", 0.1667, 0.6667, 0.1638], ["Ga", 0.3333, 1.0, 0.1638], ["Ga", 0.1667, 0.1667, 0.1638], ["Ga", 0.3333, 0.5, 0.1638], ["Ga", 0.5, 0.8333, 0.1638], ["Ga", 0.5, 0.3333, 0.1638], ["Ga", 0.6667, 0.6667, 0.1638], ["Ga", 0.8333, 1.0, 0.1638], ["Ga", 0.6667, 0.1667, 0.1638], ["Ga", 0.8333, 0.5, 0.1638], ["Ga", 0.0, 0.8333, 0.1638], ["Ga", 1.0, 0.3333, 0.1638], ["N", 0.0, 0.5, 0.1773], ["N", 0.1667, 0.8333, 0.1773], ["N", 0.0, 0.0, 0.1773], ["N", 0.1667, 0.3333, 0.1773], ["N", 0.3333, 0.6667, 0.1773], ["N", 0.3333, 0.1667, 0.1773], ["N", 0.5, 0.5, 0.1773], ["N", 0.6667, 0.8333, 0.1773], ["N", 0.5, 0.0, 0.1773], ["N", 0.6667, 0.3333, 0.1773], ["N", 0.8333, 0.6667, 0.1773], ["N", 0.8333, 0.1667, 0.1773], ["Ga", 0.0, 0.5, 0.2185], ["Ga", 0.1667, 0.8333, 0.2185], ["Ga", 0.0, 0.0, 0.2185], ["Ga", 0.1667, 0.3333, 0.2185], ["Ga", 0.3333, 0.6667, 0.2185], ["Ga", 0.3333, 0.1667, 0.2185], ["Ga", 0.5, 0.5, 0.2185], ["Ga", 0.6667, 0.8333, 0.2185], ["Ga", 0.5, 0.0, 0.2185], ["Ga", 0.6667, 0.3333, 0.2185], ["Ga", 0.8333, 0.6667, 0.2185], ["Ga", 0.8333, 0.1667, 0.2185], ["N", 0.1667, 0.6667, 0.2319], ["N", 0.3333, 1.0, 0.2319], ["N", 0.1667, 0.1667, 0.2319], ["N", 0.3333, 0.5, 0.2319], ["N", 0.5, 0.8333, 0.2319], ["N", 0.5, 0.3333, 0.2319], ["N", 0.6667, 0.6667, 0.2319], ["N", 0.8333, 1.0, 0.2319], ["N", 0.6667, 0.1667, 0.2319], ["N", 0.8333, 0.5, 0.2319], ["N", 0.0, 0.8333, 0.2319], ["N", 1.0, 0.3333, 0.2319], ["H", 0.3333, 1.0, 0.2534], ["H", 0.1667, 0.1667, 0.2534], ["H", 0.3333, 0.5, 0.2534], ["H", 0.5, 0.8333, 0.2534], ["H", 0.6667, 0.6667, 0.2534], ["H", 0.6667, 0.1667, 0.2534], ["H", 0.8333, 0.5, 0.2534], ["H", 0.0, 0.8333, 0.2534], ["H", 1.0, 0.3333, 0.2534], ["O", 0.5403, 0.5653, 0.9627], ["O", 0.0486, 0.4092, 0.7296], ["Be", 0.3951, 0.4675, 0.8044], ["O", 0.6638, 0.8408, 0.9629], ["Be", 0.1456, 0.4278, 0.9488], ["O", 0.1094, 0.8327, 0.7558], ["O", 0.681, 0.3635, 0.6282], ["O", 0.5599, 0.7852, 0.7202], ["O", 0.5742, 0.2443, 0.8358], ["O", 0.7206, 0.814, 0.7948], ["O", 0.579, 0.4703, 0.8632], ["O", 0.021, 0.558, 0.6277], ["Be", 0.3205, 0.4842, 0.9001], ["O", 0.3185, 0.5883, 0.7221], ["O", 0.5524, 0.1452, 0.7448], ["O", 0.6037, 0.8821, 0.8378], ["O", 0.46, 0.7179, 0.7718], ["O", 0.5335, 0.4999, 0.6281], ["Be", 0.143, 0.9882, 0.6289], ["O", 0.6423, 0.3319, 0.96], ["Be", 0.9783, 0.8539, 0.9497], ["Sr", 0.7972, 0.2301, 0.8433], ["O", 0.0173, 0.2475, 0.8643], ["Sr", 0.2082, 0.8484, 0.8041], ["O", 0.105, 0.8232, 0.9601], ["O", 0.141, 0.6815, 0.7189], ["Be", 0.2084, 0.7946, 0.7414], ["Be", 0.8984, 0.5022, 0.8798], ["O", 0.2817, 0.0663, 0.8387], ["Sr", 0.1671, 0.4795, 0.8423], ["Be", 0.4422, 0.0121, 0.7272], ["Be", 0.4777, 0.4731, 0.6595], ["O", 0.3499, 0.3185, 0.6674], ["O", 0.175, 0.8718, 0.8809], ["Be", 0.9924, 0.6878, 0.6407], ["O", 0.759, 0.7202, 0.7048], ["O", 0.9543, 0.1589, 0.9182], ["Be", 0.1769, 0.9928, 0.8629], ["O", 0.3581, 0.1988, 0.9628], ["Be", 0.65, 0.376, 0.859], ["Sr", 0.5503, 0.8178, 0.8885], ["Sr", 0.483, 0.8039, 0.6622], ["Sr", 0.8482, 0.8528, 0.6609], ["Be", 0.0567, 0.1466, 0.8516], ["Be", 0.9211, 0.5432, 0.8232], ["O", 0.327, 0.4423, 0.8705], ["O", 0.7946, 0.1732, 0.725], ["Be", 0.6819, 0.7132, 0.9613], ["O", 0.9939, 0.0075, 0.9618], ["O", 0.8297, 0.6487, 0.6286], ["O", 0.8639, 0.1825, 0.6297], ["Be", 0.0278, 0.7905, 0.8969], ["Be", 0.9506, 0.9537, 0.8929], ["O", 0.4762, 0.1259, 0.9251], ["Be", 0.6262, 0.5846, 0.6941], ["Sr", 0.4917, 0.1676, 0.6509], ["O", 0.8188, 0.4815, 0.8505], ["Sr", 0.8041, 0.29, 0.9315], ["Be", 0.993, 0.0344, 0.723], ["Be", 0.3299, 0.9257, 0.8897], ["O", 0.9595, 0.6974, 0.8152], ["O", 0.0118, 0.9931, 0.6263], ["O", 0.9751, 0.6792, 0.6732], ["Be", 0.7117, 0.8139, 0.7177], ["Sr", 0.745, 0.6714, 0.8377], ["O", 0.1562, 0.2892, 0.6269], ["O", 0.5586, 0.0202, 0.6301], ["O", 0.801, 0.9172, 0.889], ["O", 0.7319, 0.0238, 0.675], ["O", 0.5024, 0.606, 0.6774], ["Be", 0.42, 0.7361, 0.7399], ["O", 0.1167, 0.2846, 0.9628], ["Be", 0.7239, 0.036, 0.6415], ["Be", 0.676, 0.5038, 0.6386], ["Sr", 0.9816, 0.9361, 0.7862], ["Be", 0.568, 0.6749, 0.7885], ["Be", 0.4287, 0.4209, 0.8524], ["Be", 0.4384, 0.1246, 0.8476], ["Be", 0.3374, 0.6316, 0.7932], ["Be", 0.167, 0.5607, 0.7228], ["Sr", 0.1857, 0.3182, 0.7034], ["O", 0.8266, 0.9654, 0.7243], ["O", 0.326, 0.7215, 0.8183], ["Be", 0.2252, 0.172, 0.7602], ["O", 0.2577, 0.1116, 0.7863], ["Sr", 0.5081, 0.2787, 0.7895], ["O", 0.175, 0.4208, 0.9149], ["O", 0.6724, 0.0201, 0.9193], ["Sr", 0.4895, 0.2935, 0.7096], ["Sr", 0.659, 0.5193, 0.9158], ["O", 0.9638, 0.4371, 0.8129], ["Be", 0.6913, 0.2266, 0.7305], ["O", 0.138, 0.8449, 0.6299], ["O", 0.3703, 0.3372, 0.823], ["O", 0.3751, 0.8656, 0.7423], ["O", 0.0731, 0.0396, 0.8718], ["O", 0.064, 0.0394, 0.6955], ["O", 0.2925, 0.6358, 0.6308], ["O", 0.3018, 0.5894, 0.9602], ["Be", 0.4754, 0.7519, 0.8268], ["Be", 0.5376, 0.1706, 0.8957], ["O", 0.928, 0.6344, 0.8972], ["Be", 0.897, 0.3363, 0.7245], ["O", 0.958, 0.411, 0.8902], ["O", 0.4574, 0.5937, 0.9149], ["Sr", 0.6492, 0.9701, 0.7617], ["Be", 0.4749, 0.9842, 0.9322], ["Sr", 0.9058, 0.64, 0.726], ["O", 0.7919, 0.0809, 0.802], ["Be", 0.7154, 0.9325, 0.8144], ["Be", 0.494, 0.2167, 0.9511], ["Sr", 0.0232, 0.2873, 0.7826], ["O", 0.8222, 0.7139, 0.9603], ["O", 0.4504, 0.0526, 0.8743], ["O", 0.0724, 0.1203, 0.7495], ["Be", 0.4306, 0.591, 0.9464], ["O", 0.8194, 0.1249, 0.9649], ["Sr", 0.1672, 0.8911, 0.6887], ["O", 0.2848, 0.1333, 0.6269], ["Sr", 0.857, 0.4244, 0.6655], ["O", 0.5239, 0.5121, 0.7793], ["O", 0.9973, 0.8854, 0.9158], ["O", 0.5256, 0.5204, 0.7224], ["Sr", 0.1883, 0.1482, 0.9277], ["O", 0.2581, 0.4713, 0.7939], ["O", 0.5269, 0.9837, 0.9626], ["O", 0.0695, 0.403, 0.6615], ["O", 0.6368, 0.4738, 0.6732], ["Be", 0.4654, 0.6173, 0.7098], ["Be", 0.4542, 0.4585, 0.7505], ["O", 0.0203, 0.4638, 0.959], ["O", 0.4929, 0.6223, 0.8205], ["O", 0.0869, 0.1396, 0.8203], ["Be", 0.672, 0.9869, 0.953], ["Be", 0.0313, 0.3139, 0.895], ["Be", 0.2437, 0.1708, 0.8172], ["Be", 0.8109, 0.0345, 0.9082], ["Be", 0.9631, 0.1412, 0.9527], ["Be", 0.0212, 0.279, 0.6406], ["O", 0.7811, 0.3811, 0.7213], ["O", 0.4166, 0.0446, 0.697], ["O", 0.3442, 0.3012, 0.7458], ["O", 0.6593, 0.3153, 0.8905], ["Be", 0.1422, 0.5375, 0.6416], ["O", 0.3726, 0.8579, 0.9127], ["Sr", 0.1469, 0.6656, 0.9294], ["Be", 0.7837, 0.0554, 0.7046], ["Be", 0.2598, 0.2518, 0.6412], ["O", 0.6891, 0.8797, 0.6294]]}, "definitions": "The barrier for holes is the channel's valence edge less the insulator's, and that for electrons is the insulator's conduction edge less the channel's. By our own rule, the glass's valence edge passes over one filled level for every 20 anions, which in oxides usually puts it 0.2 to 0.7 eV under the highest, and with nitrogen can put it further. Its conduction edge passes over up to as many empty levels that are spread over fewer than ten atoms.", "run_times": ["r²SCAN and HSE06 on the channel's crystal (4 atoms): 11 s on 16 vCPUs (Intel Xeon).", "melt, quench and vibrations of the glass with PET-MAD, 6 runs (132 atoms): 1,200 to 2,584 s each on 4 vCPUs (AMD EPYC, Intel Xeon).", "r²SCAN relaxation of the glass in the DFT code, 6 runs (132 atoms): 157 to 358 s each on 16 vCPUs (AMD EPYC, Intel Xeon).", "levels of the glass in the DFT code, once with HSE06 and twice with dielectric-dependent PBE0, 6 runs (132 atoms): 187 to 289 s each on 16 vCPUs (AMD EPYC, Intel Xeon).", "melt and quench of the insulator on the channel with PET-MAD, 10 runs (317 atoms): 749 to 1,668 s each on 16 vCPUs (AMD EPYC, Intel Xeon).", "r²SCAN relaxation of the stack in the DFT code, 10 runs (407 atoms): 476 to 1,625 s each on 16 vCPUs (AMD EPYC, Intel Xeon)."]}